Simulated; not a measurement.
{"film": "amorphous In–Mg oxide (In:Mg = 5:1)", "defect": "an oxygen vacancy", "series": "Oxygen vacancies in amorphous In–Mg oxide (In:Mg = 5:1), from site to site", "method": "Plane-wave PAW DFT in our DFT code, at the one k-point (¼, ¼, ¼) and at the film's own fixed lattice. r²SCAN found the structures, with the middle of a smooth cutoff at 330 eV in the searches and then at 540 eV. HSE06, DD-PBE0 and HISS are single points at those structures, at 510 eV. DD-PBE0 has 1/ε∞ = 0.254 of exact exchange, by the film's calculated ε∞, and HISS is a double range-separated hybrid. An even number of electrons was relaxed without spin, and then tested for a lower magnetic state in r²SCAN, but in the hybrids only at saddles with a narrow gap. \"HSE06, relaxed\" is no single point, but has each structure converged again in HSE06. At each charge DFT relaxed starting structures about the site, and for a full shell that stayed there a learned potential proposed more. The lowest form at the site was taken, which needn't be the lowest in the cell. Where hops were searched, it then settled, step by step, into any lower minimum that it reaches with its electrons kept, either over less than 0.2 eV or, if that minimum is no hop away, by a way no higher than its lowest hop. Values are for the settled form unless they say otherwise. A vacancy lies at that O site of the perfect film which is left over when all O are matched to those by the least movement, so it can move while trapped electrons stay on some of the same metals. An ionised one often settles at another site, and its main level then includes that move. Annealing, which wasn't done, would let an ionised one find lower sites and the glass close up further about it, and so raise its levels. Where no other start held two electrons, some moved metals or an O by 1 to 3 Å to make room for them, and how fast such a form arises is unknown. A formation energy has the Fermi level at the conduction edge, counts O from ½O₂ and H from ½H₂ at rest, and has Kumagai and Oba's correction for a charge's images. A level (q/q′) is the Fermi level at which those charges tie. Levels are counted from the same method's conduction edge in the perfect cell, with its atoms at rest, so a negative one is in the gap and a positive one in the band. That edge is at Γ, from a 2×2×2 mesh. Electrons that spread over more than a quarter of the atoms are the band's, and give no value. Atoms' shares and charges, lengths and harmonic wavenumbers are r²SCAN's. A free energy adds the ideal gas and three modes for each atom that comes or goes, and no other change in the film's vibrations or edges. To see whether the glass itself had relaxed, each full shell's form was undone, with any missing O put back in the best of up to 25 holes. A form one hop away wasn't, and may include such a gain. It's the end of one of the lowest few hops, and others may end lower. A metal counts as bonded to O and to H within 2.65 and 2.45 Å for In and 2.65 and 2.45 Å for Mg. A bond to O is broken or made if it passes that by 0.15 Å on both sides. Coordinates are in Å from the O, the vacant site, the H or the middle of two H.", "film's_making": "The film is modelled by 6 cubic and periodic cells of 145 atoms, with no surface and no hydrogen of their own. They're fully oxidised (In at +3, Mg at +2), so no cation dopes them, and they have no carriers. A learned potential cooled each from a melt, at 30 K/ps from 1,900 to 700 K, at no pressure. Its cations began mixed at random, and cells so small can't show whether they would separate. 2 more of this film's cells were dropped for beginning to crystallise. r²SCAN relaxed the cells to zero pressure, though a cube keeps a shear stress, mostly of 1 to 2 GPa, and aged them: it put a vacancy (neutral, and +2) or a proton at each O, or a hydride beside each metal atom, relaxed, undid that and relaxed again, and kept forms that were over 0.04 eV lower with no O–O or metal–metal bond. A wider search can still find lower ones. A sputtered or ALD film isn't made so, and its structure may differ.", "known_errors": "A random sample of defects was repeated, across some tens of amorphous oxides of In or Sn with various other cations. At the same structures, 34 r²SCAN levels differed in VASP by 0.03 eV, and 70 formation energies by 0.05 (root mean squares; 2 and 4% of the gap). From each method's conduction edge, 136 levels lay on average 0.53 eV higher in r²SCAN than in the RPA with G₀W₀'s edge, and 0.38 higher in HSE06 (20 and 14% of G₀W₀'s gap). DD-PBE0's and HISS's differed from the RPA's by 2 and 4% of it (root mean squares), though their gaps are 19 and 23% wider. None of those was a one-electron level, or that of a hydroxyl's own search. The following tests are of the same methods in amorphous In–Ga–Zn oxides, and not in this film. At 34 sites r²SCAN's search was repeated with twice the effort and another seed. Of their 60 forms, 49 kept their energy within 0.05 eV. Seven came out lower, by up to 0.4 eV (about 30% of r²SCAN's gap), and four higher, by up to 0.75. Forms in five compositions were relaxed again in cells eight times as large, in r²SCAN at the lower cutoff and with no new search. Some bare vacancies then gave their electrons to the band, and fell by 0.4 to 1.5 eV (30% of r²SCAN's gap or more), so the small cell can hold forms that a film wouldn't. They were all three neutral ones whose filled level lay within 0.3 eV of the conduction edge, three of 13 from there to 0.7, and seven of nine at +1 within 0.6, but none of 13 deeper forms. With electrons kept at the defect, 39 levels moved by 0.05 eV (root mean square; 4% of that gap), and 81 formation energies by 0.06, but 20 others, in which more than five atoms move over 0.5 Å, by 0.18 (15%). Where the ionised vacancy barely stays at its site, how far it settles depends on the search. ", "lab_check": "Nothing that this method gives for defects in this film has been checked against measurements. Against six measured amorphous oxides with Sn or Mg, HSE06's gaps were on average 31% too narrow, and HISS's and DD-PBE0's 12 and 15% off (root mean squares). What follows is of the same method in oxides of In, Ga and Zn alone. We found no measured thermodynamic level or formation energy of this defect in an amorphous film, so those and their trends with composition are unchecked. In crystalline ZnO, each method makes the vacancy deep, with no stable +1 charge, as is observed. Its filled level's depth there was 32% (1.0 eV) less than its absorption peak's energy in HSE06, which misses our bar of 0.8 eV, and 9 to 11% less in DD-PBE0 and HISS. With no bar set, 53 neutral vacancies' filled levels in amorphous InGaZnO₄ were compared with the mean optical depths of states in two sorts of transistor, which were put down to vacancies only by comparison with DFT. On average HSE06's were 17 and 31% too shallow, DD-PBE0's 36 and 13% too deep, and HISS's within 15%. HSE06's gap of amorphous InGaZnO₄ is 21% under measured ones, and DD-PBE0's and HISS's are 8 to 9% over.", "cell": {"atoms": "In50 Mg10 O85", "side_Å": 12.34, "film's_density_g/cm³": 6.47}, "site": "cell 4, site 100 (In3), an O that was chosen at random, apart from its cell's others", "that_O_in_the_perfect_film": {"its_metals_(and_how_many_O_each_has)": "In at 2.09 Å (5 O), In at 2.13 Å (5 O), In at 2.16 Å (5 O)", "Bader_charge_e": -1.27, "electron's_potential_energy_over_the_mean_at_O_eV": -0.16, "atoms_within_3.5_Å_xyz": "O 0.00 0.00 0.00; In -1.96 0.47 -0.56; In 1.39 0.17 1.61; In 1.24 -0.23 -1.75; O 2.60 0.71 -0.21; O -2.53 -0.31 1.37; O 1.41 -2.56 -0.38; O -1.43 2.58 -0.41; O 0.35 1.35 -2.97; O 0.12 -1.70 -2.84; O 1.07 2.06 2.44; In 0.08 3.26 1.08; In -0.06 -3.35 0.99"}, "cell's_gap_eV": {"r²SCAN": 1.35, "HSE06": 2.25, "DD-PBE0": 2.98, "HISS": 3.13, "HSE06, relaxed": 2.3}, "calculated_static_permittivity_in_the_correction": 14.6, "charges": [{"charge": "+2", "starting_structures": "26, of which 3 went to another place or bonding", "film's_change": {"furthest_move": "O by 1.20 Å", "move_over_0.5_Å": "4 O", "bonds_broken": "3 In–O and 1 Mg–O", "bonds_made": "4 In–O and 1 Mg–O"}, "atoms_within_3.5_Å_xyz": "O 1.27 -1.76 0.50; In 1.48 -0.02 1.75; In 1.45 -0.16 -1.79; In -2.05 0.66 -0.89; O -0.24 1.08 -2.19; O -2.25 -0.19 1.18; O 2.45 0.72 -0.16; O 0.21 -1.75 -2.29; O -1.49 2.64 -0.33; O 1.03 1.93 2.33; In 0.09 3.26 1.08; In -0.07 -3.31 1.11", "formation_energy_eV": {"r²SCAN": 2.88, "HSE06": 2.94, "DD-PBE0": 3.6, "HISS": 4.04, "HSE06, relaxed": 3.02}, "of_which_the_images'_correction_in_r²SCAN_eV": 0.38, "a_lower_form_one_hop_away": {"hop": "the vacancy moves", "barrier_in_r²SCAN_eV": 0.24, "formation_energy_eV": {"r²SCAN": 1.91, "HSE06": 1.95, "DD-PBE0": 2.6, "HISS": 2.99, "HSE06, relaxed": 2.0}}}, {"charge": "+1", "starting_structures": "4, of which 3 gave electrons to the conduction band", "trapped_electrons": {"of_the_highest_filled_level": "In with 4 O has 24% (and gains 0.40 e)"}, "film's_change": {"furthest_move": "O by 1.08 Å", "move_over_0.5_Å": "2 O and 1 In", "bonds_broken": "2 In–O", "bonds_made": "2 In–O and 1 Mg–O"}, "trapped_electrons'_Kohn–Sham_level_eV": {"r²SCAN": -0.22, "HSE06": -0.57, "DD-PBE0": -1.22, "HISS": -0.99, "HSE06, relaxed": -0.61}, "formation_energy_eV": {"r²SCAN": 3.33, "HSE06": 3.29, "DD-PBE0": 3.64, "HISS": 4.13, "HSE06, relaxed": 3.34}, "of_which_the_images'_correction_in_r²SCAN_eV": 0.1}, {"charge": "0", "starting_structures": "28, of which 6 gave electrons to the conduction band", "trapped_electrons": {"of_the_highest_filled_level": "In with 4 O has 23% (and gains 0.69 e), In with 4 O has 8% (and gains 0.23 e)", "closest_of_those_metals": "In–In at 3.17 Å, against 3.49 in the perfect film"}, "film's_change": {"furthest_move": "O by 1.09 Å", "move_over_0.5_Å": "1 O and 1 In", "bonds_broken": "2 In–O", "bonds_made": "2 In–O"}, "atoms_within_3.5_Å_xyz": "In -1.70 0.30 -0.63; In 1.41 -0.03 1.63; In 1.22 -0.11 -1.80; O 1.27 -1.86 0.43; O 2.47 0.72 -0.20; O -2.44 -0.35 1.34; O -1.40 2.52 -0.45; O 0.15 -1.74 -2.56; O 1.05 1.93 2.37; In 0.04 3.21 1.07; O 0.46 1.42 -3.12", "trapped_electrons'_Kohn–Sham_level_eV": {"r²SCAN": -0.24, "HSE06": -0.62, "DD-PBE0": -1.27, "HISS": -0.97, "HSE06, relaxed": -0.74}, "formation_energy_eV": {"r²SCAN": 3.38, "HSE06": 3.15, "DD-PBE0": 3.19, "HISS": 3.68, "HSE06, relaxed": 3.14}}], "level_(+2/0)_from_the_conduction_edge_eV": {"r²SCAN": 0.25, "HSE06": 0.1, "DD-PBE0": -0.2, "HISS": -0.18, "HSE06, relaxed": 0.06}, "that_level_with_the_lower_forms_one_hop_away_eV": {"r²SCAN": 0.74, "HSE06": 0.6, "DD-PBE0": 0.3, "HISS": 0.34, "HSE06, relaxed": 0.57}, "stable_charge_at_the_conduction_edge,_before_any_hop": {"r²SCAN": "+2", "HSE06": "+2", "DD-PBE0": "0", "HISS": "0", "HSE06, relaxed": "+2"}, "those_methods_agree_on_it": false, "levels_with_every_charge_at_the_chosen_site_eV": {"(+2/+1)": {"r²SCAN": 0.45, "HSE06": 0.35, "DD-PBE0": 0.04, "HISS": 0.09, "HSE06, relaxed": 0.32}, "(+1/0)": {"r²SCAN": 0.06, "HSE06": -0.14, "DD-PBE0": -0.45, "HISS": -0.45, "HSE06, relaxed": -0.19}}, "correlation_energy_U_there,_the_second_electron's_level_less_the_first's_eV": {"r²SCAN": -0.39, "HSE06": -0.48, "DD-PBE0": -0.49, "HISS": -0.54, "HSE06, relaxed": -0.51}, "notes": ["At charge +1, in r²SCAN and HSE06, the highest filled level lies over the conduction edge or within 0.6 eV of it, so in a larger cell the band may take its electrons.", "At charge 0, in r²SCAN, the highest filled level lies over the conduction edge or within 0.3 eV of it, so in a larger cell the band may take its electrons.", "At charge 0, r²SCAN's search found a way under 0.2 eV high on which it gives electrons to the conduction band.", "In DD-PBE0 and HISS, the other charge is the stable one after that hop."], "note_on_the_runs": "A run of rough relaxations has up to four, with the time of all and the steps of the longest.", "run_times": ["rough r²SCAN relaxations of a search, in our DFT code, 34 runs (144 to 145 atoms): 67 to 2,670 s each on 4 vCPUs (AMD EPYC, Intel Xeon).", "relaxations with a learned potential, and not DFT, 2 runs (144 atoms): 6 to 7 s each on one shared H100.", "r²SCAN relaxation and single point, in our DFT code, 4 runs (144 to 145 atoms): 182 to 306 s each on 8 vCPUs (AMD EPYC, Intel Xeon).", "single points in HSE06, DD-PBE0, HISS, with the search for lower states, in our DFT code, 3 runs (144 atoms): 1,266 to 3,642 s each on 16 vCPUs (AMD EPYC, Intel Xeon).", "HSE06 relaxation and single point, in our DFT code, 3 runs (144 atoms): 317 to 1,325 s each on 16 vCPUs (AMD EPYC, Intel Xeon).", "the molecule O₂ in each method, in our DFT code (2 atoms): 59 s on one H200.", "r²SCAN force constants by finite differences, in our DFT code (145 atoms): 193 s on 8 vCPUs (AMD EPYC).", "single points in HSE06, DD-PBE0, HISS, with the search for lower states, in our DFT code (145 atoms): 38 s on one H100.", "HSE06 relaxation and single point, in our DFT code (145 atoms): 28 s on one H100.", "single points in r²SCAN, HSE06, DD-PBE0, HISS, with the search for lower states, in our DFT code (145 atoms): 4,831 s on 32 vCPUs (Intel Xeon).", "single points in HSE06, with the search for lower states, in our DFT code (145 atoms): 760 s on 32 vCPUs (AMD EPYC)."]}